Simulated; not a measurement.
{"material": "Cmcm YSi(010) on Fddd TiGe₂(010)", "family": "joints between two conductors", "design": {"substrate": "TiGe2", "film": "YSi", "fit": 1}, "method": "One abrupt interface between two stoichiometric slabs in vacuum, at 0 K, with the film strained to the substrate. Indices are on the axes of each space group's standard setting. Each crystal was relaxed beforehand in r²SCAN+rVV10 in VASP. The learned potential PET-MAD ranked its faces and endings, and with D3 chose the arrangement, and but for magnetic metals and some other magnets set the film's thinning and inner displacements and each slab's far face, which DFT holds as they are. r²SCAN+rVV10 in our DFT code (PAW, 480 eV, dipole correction) relaxed up to 6 Å on each side of the interface, and the same atoms of each slab alone, for up to three pairs of endings. The values are those of the pair with the highest work of separation less the cost of its two cuts, which is the potential's less what the bare slabs gain in DFT.", "check_against_measurements": {"summary": "The works were compared with published values for 30 pairs. The 6 pairs of solid elements, whose values rest on estimated surface energies, were 0.27 J/m² off (root mean square), but the 24 of a metal on a carbide, nitride or boride, mostly measured as liquid drops and then raised by 28% (the median by which the solid metals' calculated surface energies exceed their liquids' measured surface tensions), were 1.3 J/m² too high on average, and their differences hardly beat predicting none (1.15 against 1.26 J/m²). The work functions of 41 faces, nearly all of elements, were 0.31 eV off, and 0.11 eV too low on average. Works between other compounds, and the distance, are unchecked. About a fifth of the library was added after this comparison: most of its magnets, ordered alloys and semimetals, every crystal of over 24 atoms, and those with Pr, Nd or a noble gas.", "properties": {"work of separation": {"bar": "missed, with an error in a change of 1.18 J/m², against a bar of 0.45 and 1.44 for predicting no change", "least_change_taken_as_resolved": "1.45 J/m²"}, "contact potential": {"bar": "missed, with an error in a change of 0.41 eV, against a bar of 0.30 and 0.82 for predicting no change", "least_change_taken_as_resolved": "0.45 eV"}}}, "warnings": ["Nothing tests how far the two crystals would react in time, or whether this interface could be grown. Other faces, endings or oxygen contents can give very different values."], "substrate": {"formula": "TiGe2", "space_group": "Fddd", "lattice_lengths_A": [5.016, 8.589, 8.74], "face": "(010)", "cells_in_the_ending": 1, "outer_planes_before_relaxing": "Ge, Ti at 0.7 Å, Ge at 1.4 Å, Ge at 2.1 Å", "on_the_relaxed_bare_face": "each element's outermost atom lies at a depth of 0.0 Å for Ge and 0.7 Å for Ti", "bare_work_function_eV": 4.68}, "film": {"formula": "YSi", "space_group": "Cmcm", "lattice_lengths_A": [4.276, 10.526, 3.837], "face": "(010)", "cells_in_the_ending": 1, "outer_planes_before_relaxing": "Y, Si at 0.7 Å, Si at 2.3 Å, Y at 3.0 Å", "on_the_relaxed_bare_face": "each element's outermost atom lies at a depth of 0.0 Å for Y and 0.6 Å for Si", "note": "The lattice lengths are the unstrained crystal's, and the bare levels the strained film's.", "bare_work_function_eV": 2.49}, "fit": "4 cells of YSi(010) on 3 of TiGe₂(010), with [100] along [30-1], in 65.8 Å² and 102 atoms; the film is strained by +1.8% and −1.5% in the plane and +0.1% along its normal", "values": {"work_of_separation_J_per_m2": 2.16, "shortest_distance_across_A": 2.47, "contact_potential_eV": -2.19}, "standard_errors": {}, "definitions": {"work_of_separation_J_per_m2": "The energy to part the interface into two relaxed slabs, with the film still strained.", "shortest_distance_across_A": "The shortest distance between an atom of the substrate and one of the film.", "contact_potential_eV": "The film's work function less the substrate's, on the bare faces that join."}, "search": ["the learned potential PET-MAD, with D3's dispersion, relaxed 32 placings, and has a work of separation of 2.44 J/m² for this one", "TiGe₂ ends, before relaxing and in one cell of its face, in Ge, Ti at 0.7 Å, Ge at 1.4 Å, Ge at 2.1 Å", "YSi ends, before relaxing and in one cell of its face, in Y, Si at 0.7 Å, Si at 2.3 Å, Y at 3.0 Å"], "other_endings": [], "bonding": "shortest distance across 2.47 Å (Si–Ge, the film's atom first); contacts within 1.17 times their covalent radii and 0.7 Å of both atoms' shortest: Si–Ge 3.0 per nm² at 2.47 Å, Si–Ti 3.0 per nm² at 2.90 Å, Y–Ge 15.2 per nm² at 2.93–3.26 Å, Y–Ti 9.1 per nm² at 3.31–3.42 Å", "structure": {"cell_A": [[7.523, 4.37, 0.0], [-7.523, 4.37, 0.0], [0.0, 0.0, 40.32]], "symbols": "Ge Ti Ge Ge Ti Ge Ge Ti Ge Ge Ti Ge Ge Ti Ge Ge Ti Ge Ge Ti Ge Ge Ti Ge Ge Ti Ge Ge Ti Ge Ge Ti Ge Ge Ti Ge Ge Ti Ge Ge Ti Ge Ge Ti Ge Ge Ti Ge Ge Ti Ge Ge Ti Ge Y Si Si Y Y Si Si Y Y Si Si Y Y Si Si Y Y Si Si Y Y Si Si Y Y Si Si Y Y Si Si Y Y Si Si Y Y Si Si Y Y Si Si Y Y Si Si Y", "substrate_atoms": 54, "positions_from_the_learned_potential_A": [[1.27, 6.56, 6.68], [-2.5, 4.37, 7.39], [-1.24, 6.55, 7.89], [0.0, 4.36, 8.5], [1.25, 6.55, 9.45], [-2.51, 4.37, 10.12], [-1.26, 6.56, 10.76], [-0.0, 4.37, 11.48], [1.25, 6.55, 12.22], [-2.51, 4.37, 12.95], [-1.25, 6.56, 13.69], [0.01, 4.39, 14.37], [1.21, 6.57, 15.15], [-2.49, 4.37, 15.81], [3.71, 6.55, 16.52], [-0.05, 4.41, 17.45], [1.28, 6.57, 18.02], [-2.56, 4.02, 18.71], [-3.75, 6.56, 6.68], [-7.52, 4.37, 7.39], [1.26, 2.18, 7.89], [-5.01, 4.36, 8.5], [-3.76, 6.55, 9.45], [-7.52, 4.37, 10.12], [1.25, 2.19, 10.76], [-5.02, 4.37, 11.48], [-3.76, 6.55, 12.22], [0.0, 0.0, 12.95], [1.26, 2.19, 13.65], [-5.01, 4.37, 14.38], [-3.72, 6.54, 15.15], [7.5, 4.38, 15.82], [-1.25, 6.56, 16.8], [-5.02, 4.37, 17.31], [3.73, 2.17, 18.02], [0.06, 0.35, 18.71], [-1.24, 2.19, 6.68], [2.51, 4.37, 7.39], [-3.75, 2.18, 7.89], [5.02, 4.36, 8.5], [-1.25, 2.18, 9.45], [2.51, 4.37, 10.12], [3.76, 6.56, 10.76], [5.02, 4.37, 11.48], [-1.25, 2.18, 12.22], [2.51, 4.37, 12.95], [3.76, 6.55, 13.65], [5.0, 4.35, 14.36], [-1.26, 2.18, 14.91], [2.51, 4.37, 15.67], [1.3, 2.19, 16.51], [5.07, 4.33, 17.44], [-1.25, 2.18, 17.5], [2.51, 4.37, 18.3], [-0.31, 4.91, 33.64], [0.63, 7.64, 33.05], [1.57, 6.01, 31.47], [-5.01, 4.37, 30.77], [1.57, 6.01, 28.47], [-1.26, 6.55, 27.79], [-4.08, 2.73, 26.19], [0.63, 7.65, 25.51], [-0.29, 4.92, 23.2], [0.64, 7.6, 22.57], [1.54, 6.06, 20.85], [-5.01, 4.37, 20.34], [-4.07, 2.73, 33.64], [-3.13, 5.46, 33.05], [-2.19, 3.82, 31.47], [-1.25, 6.55, 30.77], [-2.2, 3.82, 28.47], [-5.02, 4.37, 27.79], [-0.31, 4.91, 26.19], [-3.14, 5.46, 25.51], [-4.08, 2.71, 23.22], [-3.15, 5.5, 22.57], [-2.17, 3.86, 21.17], [-1.26, 6.56, 20.11], [1.57, 1.64, 33.64], [2.51, 4.37, 33.05], [3.45, 2.73, 31.47], [4.39, 5.46, 30.77], [3.45, 2.73, 28.47], [0.63, 3.28, 27.79], [5.33, 3.82, 26.19], [2.51, 4.37, 25.51], [1.57, 1.66, 23.22], [2.51, 4.37, 22.37], [3.48, 2.69, 20.85], [4.47, 5.57, 20.14], [5.33, 3.82, 33.64], [-1.25, 2.18, 33.05], [-0.31, 0.55, 31.47], [0.63, 3.27, 30.77], [-0.32, 0.54, 28.47], [4.39, 5.46, 27.79], [1.57, 1.64, 26.19], [-1.25, 2.18, 25.51], [5.3, 3.82, 23.21], [-1.26, 2.18, 22.62], [-0.34, 0.52, 21.17], [0.54, 3.17, 20.14]], "relaxed_positions_A": [[1.27, 6.56, 6.68], [-2.5, 4.37, 7.39], [-1.24, 6.55, 7.89], [0.0, 4.36, 8.5], [1.25, 6.55, 9.45], [-2.51, 4.37, 10.12], [-1.26, 6.56, 10.76], [-0.0, 4.37, 11.48], [1.25, 6.55, 12.22], [-2.51, 4.37, 12.95], [-1.25, 6.56, 13.71], [0.01, 4.38, 14.36], [1.19, 6.58, 15.17], [-2.47, 4.35, 15.87], [3.72, 6.55, 16.53], [0.02, 4.38, 17.35], [1.27, 6.57, 18.03], [-2.54, 4.03, 18.76], [-3.75, 6.56, 6.68], [-7.52, 4.37, 7.39], [1.26, 2.18, 7.89], [-5.01, 4.36, 8.5], [-3.76, 6.55, 9.45], [-7.52, 4.37, 10.12], [1.25, 2.19, 10.76], [-5.02, 4.37, 11.48], [-3.76, 6.55, 12.22], [0.0, 0.0, 12.95], [1.26, 2.19, 13.67], [-5.02, 4.37, 14.39], [-3.7, 6.53, 15.17], [7.49, 4.39, 15.87], [-1.25, 6.56, 16.92], [-5.02, 4.37, 17.35], [3.74, 2.17, 18.03], [0.03, 0.34, 18.76], [-1.24, 2.19, 6.68], [2.51, 4.37, 7.39], [-3.75, 2.18, 7.89], [5.02, 4.36, 8.5], [-1.25, 2.18, 9.45], [2.51, 4.37, 10.12], [3.76, 6.56, 10.76], [5.02, 4.37, 11.48], [-1.25, 2.18, 12.22], [2.51, 4.37, 12.95], [3.76, 6.55, 13.67], [5.01, 4.36, 14.36], [-1.25, 2.19, 14.96], [2.51, 4.37, 15.71], [1.3, 2.19, 16.53], [5.0, 4.36, 17.35], [-1.25, 2.19, 17.56], [2.51, 4.37, 18.38], [-0.31, 4.92, 33.67], [0.63, 7.65, 33.07], [1.57, 6.01, 31.49], [-5.01, 4.37, 30.79], [1.57, 6.01, 28.49], [-1.25, 6.55, 27.81], [-4.08, 2.73, 26.21], [0.63, 7.65, 25.53], [-0.29, 4.92, 23.23], [0.64, 7.59, 22.59], [1.55, 6.04, 20.87], [-5.02, 4.37, 20.37], [-4.07, 2.73, 33.67], [-3.13, 5.46, 33.07], [-2.19, 3.82, 31.49], [-1.25, 6.55, 30.79], [-2.2, 3.82, 28.49], [-5.02, 4.37, 27.81], [-0.31, 4.92, 26.21], [-3.14, 5.46, 25.53], [-4.08, 2.71, 23.24], [-3.15, 5.52, 22.59], [-2.18, 3.86, 21.19], [-1.25, 6.56, 20.17], [1.57, 1.64, 33.67], [2.51, 4.37, 33.07], [3.45, 2.73, 31.49], [4.39, 5.46, 30.79], [3.45, 2.73, 28.49], [0.63, 3.28, 27.81], [5.33, 3.82, 26.21], [2.51, 4.37, 25.53], [1.57, 1.66, 23.24], [2.51, 4.37, 22.42], [3.46, 2.7, 20.87], [4.47, 5.56, 20.19], [5.33, 3.82, 33.67], [-1.25, 2.18, 33.07], [-0.31, 0.55, 31.49], [0.63, 3.28, 30.79], [-0.31, 0.55, 28.49], [4.39, 5.46, 27.81], [1.57, 1.64, 26.21], [-1.25, 2.19, 25.53], [5.31, 3.82, 23.23], [-1.25, 2.19, 22.63], [-0.33, 0.51, 21.19], [0.54, 3.18, 20.19]], "largest_force_eV_per_A": 0.023}, "run_times": ["structure search with the learned potential PET-MAD and D3 (102 atoms): 119 s on 16 vCPUs (AMD EPYC).", "r²SCAN+rVV10 relaxation of a slab in our DFT code, 2 runs (54 to 102 atoms): 65 to 148 s each on 16 vCPUs (AMD EPYC).", "r²SCAN+rVV10 single point of a slab in our DFT code, 2 runs (48 to 102 atoms): 88 to 463 s each on 16 vCPUs (AMD EPYC).", "r²SCAN+rVV10 single point of a slab in our DFT code (54 atoms): 31 s on 16 vCPUs (AMD EPYC).", "r²SCAN+rVV10 relaxation of a slab in our DFT code (48 atoms): 59 s on 16 vCPUs (AMD EPYC)."]}